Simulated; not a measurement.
{"formula": "MgZn2N2", "space_group": "P-3m1", "property": "point defect", "of": {"defect": "Fe on Mg's site"}, "method": {"name": "HSE06 supercell at one k-point, with the atoms held where r²SCAN left them after a search in PBEsol, and corrected for its size", "program": "VASP 6.6.1, with our DFT code for the band gap and the permittivities, and pydefect 0.10.1 for the correction", "known_error": "Twelve levels of V to Ni in five semiconductors, none an oxide or halide, lay 0.2 eV too near the valence band on average and up to 0.75."}, "notes": ["Charges from +4 to −2 were calculated, in a supercell of 90 atoms whose images lie 9.9 Å apart. There, at one mean-value k-point, away from Γ, VASP relaxed 36 defect structures with PBEsol, and then, with r²SCAN, the best at each charge that the defect held. A relaxation stops, often at its first step in the second functional, once it is predicted to gain under 4 meV more in the first or 8 meV in the second, and that gain is counted. One that runs out of steps may have up to 50 meV left. The size correction (after Kumagai and Oba) uses a static permittivity of 18 to 59 by axis.", "VASP then ran HSE06 on five of the defect's structures and on the perfect cell, with the atoms held. Those are the states that were stable in r²SCAN or might become so, with any other spin that lay lowest in PBEsol but that neither of the two could hold, and the hybrid hasn't tested any other charge. The valence-band top is the perfect cell's highest level, moved by r²SCAN's step from its k-point to the true top, and the gap of 1.5 eV is HSE06's by our DFT code.", "An electron that might trap itself beside it wasn't sought. Only the nearest neighbours are listed, so longer bonds may be left out."], "caution": "Some of these results are doubtful; see the notes after them.", "structure": {"cell": {"a": 3.309, "c": 5.73}, "sites": [["Mg", "1a", 0, 0, 0], ["Zn", "2d", "1/3", "2/3", 0.3476], ["N", "2d", "1/3", "2/3", 0.7665]], "relaxed_in": "r²SCAN", "starting_structure": "a calculated one from the Alexandria database"}, "values": {"host_band_gap_eV": 1.45, "stable_charges": [1, 0], "transition_levels": [{"charges": "+1/0", "above_valence_band_eV": 0.7, "below_conduction_band_eV": 0.75}]}, "ground_state": {"method": "r²SCAN", "program": "our DFT code", "energy_above_hull_meV_per_atom": 30, "magnetic_order": "none"}, "notes_on_the_results": {"notes": ["As the Fermi level rises through the gap, the defect's charge goes from +1 to 0. (+1/0) lies 0.70 eV above the valence-band top and 0.75 eV below the conduction-band bottom. No negative state was found to be stable in the gap.", "Counting from the valence-band top, the study from r²SCAN's energies, in the same gap, has (+1/0) at 1.19 eV.", "At a charge of 0, with four unpaired electrons and 92% of the atoms' spin on one Fe, it has 6 N at 2.29 to 2.39 Å and 6 Zn at 2.72 Å, where Mg had 6 N at 2.33 Å and 6 Zn at 2.76 Å. At a charge of +1, with five unpaired electrons and 84% of the atoms' spin on one Fe, it has 4 N at 2.00 to 2.37 Å and 6 Zn at 2.66 to 2.88 Å, where Mg had 6 N at 2.33 Å and 6 Zn at 2.76 Å (of which 2 N are now 2.67 to 2.71 Å away), and lies 0.4 Å off the site.", "In HSE06 some of the charge is in a band at a charge of +4, so that state is left out.", "At a charge of −1 at least one starting structure didn't settle, or rearranged the whole cell, and is left out. Where Fe has a partly filled d or f shell, its levels are less sure, since its structures and spins come from semilocal functionals, and a hybrid too can misplace such a shell.", "The remaining notes are on the crystal's structure and ground state.", "At its size, the gap in r²SCAN is typically 20 to 40% too narrow, by our tests, and can be under half the real one."]}, "run_times": {"this_property": ["Our DFT code, r²SCAN single point (5 atoms, 196 k-points): 4 s on 4 vCPUs (AMD EPYC).", "Our DFT code, HSE06 single point (5 atoms, 320 k-points): 12 s on 16 vCPUs (AMD EPYC).", "Our DFT code, r²SCAN single point with band energies (5 atoms, 375 k-points, bands at 4 k-points): 5 s on 4 vCPUs (AMD EPYC).", "Our DFT code, r²SCAN DFPT Γ-point phonons, permittivity and Born charges with their ground state (5 atoms, 847 k-points, further k-points of its own for the field's response): 34 s on 4 vCPUs (Intel Xeon 6975P-C).", "pydefect, finite-size charge corrections, 41 runs: 2 to 4 s each on 4 vCPUs, summing to 1.7 min.", "Its runs, timed or not, include those on the perfect crystal, and the semilocal search for the defect's structures."]}}